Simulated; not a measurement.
{"formula": "CaP", "space_group": "P-62m", "property": "point defect", "of": {"defect": "C on P's site", "site": ["P", "2e", 0, 0, 0.3042]}, "method": {"name": "r²SCAN supercell at one k-point, searched from several starting structures in PBEsol, corrected for its size, and set against HSE06's band edges", "program": "VASP 6.6.1, with our DFT code for the band edges and the permittivity, and pydefect 0.10.1 for the correction", "known_error": "Twenty-four acceptors' levels were 0.26 eV from measured ones on average, and mostly too deep; formation energies were 0.5 eV off for Schottky and Frenkel pairs, nearly all in halides, and a like calculation of neutral oxygen vacancies was 0.8 eV off."}, "structure": {"cell": {"a": 7.638, "c": 5.724}, "sites": [["Ca", "3f", 0.3083, 0, 0], ["Ca", "3g", 0.6428, 0, 0.5], ["P", "2e", 0, 0, 0.3042], ["P", "4h", "1/3", "2/3", 0.2007]], "relaxed_in": "r²SCAN", "starting_structure": "a calculated one from the Materials Project"}, "values": {"host_band_gap_eV": 1.0, "stable_charges": [1, 0, -1], "transition_levels": [{"charges": "+1/0", "above_valence_band_eV": 0.33, "below_conduction_band_eV": 0.68}, {"charges": "0/-1", "above_valence_band_eV": 0.79, "below_conduction_band_eV": 0.21}], "formation_energy_with_fermi_level_at_valence_band_top_eV": {"+1": 2.57, "0": 2.9, "-1": 3.69}, "formation_energy_with_fermi_level_in_mid_gap_eV": 2.9, "growth_for_these_energies": {"favours_the_defect": "most", "chemical_potentials_from_elements_at_0_K_eV": {"C": 0.0, "P": -0.87}, "in_equilibrium_with": ["elemental C", "solid Ca₅P₄ (structure by analogy)"]}, "unpaired_electrons": {"+1": 2, "0": 1, "-1": 0}, "capture_of_a_carrier": {"charge_before": -1, "captures": "hole", "zero_phonon_line_eV": 0.79, "relaxation_energy_eV": 0.34, "mean_phonon_energy_meV": 39, "huang_rhys_factor": 8.6, "classical_barrier_to_nonradiative_capture_eV": 0.15, "emission_peak_if_radiative_eV": 0.46, "emission_width_at_300_K_eV": 0.34}}, "ground_state": {"method": "r²SCAN", "program": "our DFT code", "energy_above_hull_meV_per_atom": 0, "magnetic_order": "none"}, "notes_on_the_results": {"notes": ["Charges from +1 to −1 were calculated, in a supercell of 48 atoms whose images lie 9.5 Å apart. There, at one mean-value k-point, away from Γ, VASP relaxed 13 defect structures with PBEsol, and then, with r²SCAN, the best at each charge that the defect held. A relaxation stops, often at its first step in the second functional, once it is predicted to gain under 4 meV more in the first or 8 meV in the second, and that gain is counted. One that runs out of steps may have up to 50 meV left. The size correction (after Kumagai and Oba) uses a static permittivity of 10.0 to 15.3 by axis. Of two sites it is on the one that is lowest at a charge of −1, by 0.18 eV in PBEsol. Its other charges were started only there, and on another site its levels may differ.", "Aligned by the mean electrostatic potential, HSE06's valence-band top lies 0.22 eV below r²SCAN's, and its conduction-band bottom 0.18 eV above r²SCAN's, whose gap is 0.61 eV with the supercell's settings. Unless it is said below, a deep level stays put while those edges move, so its depth changes by that edge's shift.", "At a charge of −1, it has 1 P at 1.92 Å, where P had 1 P at 2.24 Å. At a charge of 0, with one unpaired electron and 57% of the atoms' spin on one C, it has 1 P at 1.82 Å, where P had 1 P at 2.24 Å. At a charge of +1, with two unpaired electrons and 53% of the atoms' spin on one C, it has 1 P at 1.76 Å, where P had 1 P at 2.24 Å.", "At a charge of −1 the defect can capture a hole from the valence-band top, which frees 0.79 eV. The atoms then move, by 1.8 amu^½ Å in mass-weighted distance, and give 0.34 eV to phonons, so the emission peaks at 0.46 eV. Of that relaxation, 0.09 eV is the correction for the cell's size, mostly for the ions' polarisation beyond it. The motion and its forces are only those within the cell. By the forces that set off that motion, the phonons' mean energy is 39 meV, and so the Huang–Rhys factor is 8.6. That makes the band 0.27 eV wide at half its height in the cold, and 0.34 eV at 300 K. The two states' parabolas cross 0.15 eV up, which is the classical barrier to capture without light. Any error in HSE06's gap passes into these energies. Stiff modes rule the phonons' mean energy, so the Huang–Rhys factor is a lower bound. In our tests in GaN, this method's emission peaks were 0.15 to 0.9 eV too low.", "By this method, the last electron at a charge of −1 is bound hardly more deeply, if at all, than one that traps itself in the perfect crystal, which gains at least 0.18 eV with its self-interaction avoided. So it may belong or pass to the host, and that charge may not be stable. Each charge's spin was chosen at a k-point that splits degenerate levels, and in PBEsol unless another came close there, so a higher one may be the true one. Only the nearest neighbours are listed, so longer bonds may be left out.", "The remaining notes are on the crystal's structure and ground state.", "At its size, the gap in r²SCAN is typically 20 to 40% too narrow, by our tests, and can be under half the real one."]}, "run_times": {"this_property": ["Our DFT code, r²SCAN single point (12 atoms, 36 k-points): 12 s on 4 vCPUs (Intel Xeon).", "Our DFT code, HSE06 single point with band energies (12 atoms, 80 k-points, bands at 2 k-points): 78 s on 16 vCPUs (Intel Xeon).", "Our DFT code, r²SCAN single point with band energies (12 atoms, 80 k-points, bands at 4 k-points): 11 s on 4 vCPUs (Intel Xeon).", "Our DFT code, r²SCAN DFPT Γ-point phonons, permittivity and Born charges with their ground state (12 atoms, 96 k-points, 288-point k-mesh for the density and further k-points of its own for the field's response): 81 s on 16 vCPUs (AMD EPYC).", "pydefect, finite-size charge corrections, 37 runs: 2 to 5 s each on 4 vCPUs (AMD EPYC), summing to 84 s.", "Its runs, timed or not, include those on the perfect crystal, and any on an element, but not those behind its hull of competing phases."]}}